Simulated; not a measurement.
{"molecule": "Ta(OMe)2", "what": "The cross section and rate for the ionisation of dimethoxotantalum by electrons, with its polarisability, in the gas", "formula": "C2H6O2Ta", "ligands": {"OMe": "methoxo"}, "about": "Each species is calculated as one molecule in vacuum, in its lowest form found. Molecules are chosen to fill series, and some have never been made.", "series": ["The ions of M(OMe)2, in the gas", "The ions of TaX2, in the gas", "The ions of TaCl₂₋ₙ(OMe)ₙ, in the gas", "The ions of Ta(OMe)ₙ, in the gas"], "method": {"structure": "The lowest form found of the neutral, a doublet, from starts that the learned potential OrbMol-v2 proposed. It was relaxed in ωB97X-D3(BJ), in PySCF.", "cross_section": "The binary-encounter-Bethe (BEB) model of Kim and Rudd (Phys. Rev. A 50, 3954), a formula with no fitted constant, on the binding and kinetic energies of Hartree–Fock orbitals from PySCF 2.15.1. Those are in def2-TZVP. The level with the largest share (100%) of the orbital that ωB97X-D3(BJ)'s ion lacks is moved to ωB97M-V's vertical ionisation energy, as is any that lies above that, and the others keep Hartree–Fock's energies, which are often too deep. The rates depend strongly on those levels, so they're rougher than the peak. It's the total over all the ions that a collision gives, but leaves out excitation followed by autoionisation. Orbitals of like energies are listed together. Atoms beyond Ne have that basis uncontracted, and SBKJC core potentials, after Huo and Kim (Chem. Phys. Lett. 319, 576). Ionisation from those cores is left out.", "on_G₀W₀'s_levels": "The same sum, on ωB97X-D3(BJ)'s orbitals in that basis, with their binding energies from PySCF's G₀W₀ (density-fitted, by analytic continuation), and with no level moved. Each estimates a band of the photoelectron spectrum, without spin–orbit coupling, though beyond about 20 eV a real band often breaks up into satellites. Levels that DFT puts deeper than 40 eV only keep DFT's energies, and are marked so. A level's make-up is Löwdin's, in the free atoms' orbitals. Each spin has levels of its own, which only roughly stand for the ion's multiplets.", "dipole_and_polarisability": "ωB97M-V without its VV10 term, in PySCF, with all electrons in x2c-TZVPPall and diffuse functions. The polarisability is the electronic part alone, from the dipole in small static fields."}, "checks_against_measurements": ["On 1 measured peak cross section of a transition metal's compound, BEB on Hartree–Fock's levels is off by 0.30 Å² (2.0%), but that is too few to judge. BEB on G₀W₀'s levels is off by 9.7%.", "The rates, and the cross sections away from the peak, aren't checked.", "On 23 measured first photoelectron bands of transition metals' compounds (mostly closed shells), G₀W₀ is off by a mean of 0.25 eV (2.6%) and at most 0.7 eV, which passes the limit of 5% that was set beforehand. Their deeper levels aren't checked.", "On 16 measured polarisabilities (of hydrides, halides, three metallocenes and OsO4), ωB97M-V is off by a mean of 0.31 Å³ (3.6%), which passes the limit of 6% that was set beforehand, as do its trends. It had no case like this one, so this counts as unchecked."], "doubts": ["Some of these results are doubtful; see the notes after them."], "vertical_ionisation_energy_eV": {"ωB97M-V": 6.95, "PBE0-D3(BJ)": 6.6, "r²SCAN-D4": 6.66, "B2GP-PLYP-D3(BJ)": 6.73, "CCSD(T)": 6.82}, "Hartree–Fock_orbitals_[binding_eV,kinetic_eV,electrons]": [[6.3, 16.6, 1, "moved to the ionisation energy"], [7.6, 19.8, 1], [9.2, 41.3, 1], [12.2, 51.7, 4], [12.9, 46.6, 4], [16.2, 58.5, 2], [17.0, 35.0, 8], [18.3, 49.1, 2], [24.6, 45.2, 2], [25.4, 43.7, 2], [35.4, 72.4, 2], [36.4, 71.3, 2], [48.1, 47.3, 2], [50.3, 46.2, 4], [88.4, 36.0, 2], [306.8, 436.0, 4], [559.3, 794.4, 4]], "BEB_cross_section_Å²": {"8 eV": 0.322, "10 eV": 1.18, "12 eV": 1.98, "15 eV": 3.5, "20 eV": 6.11, "30 eV": 10.0, "50 eV": 13.1, "70 eV": 13.8, "100 eV": 13.5, "200 eV": 10.8, "500 eV": 6.47, "1000 eV": 3.95}, "its_peak": {"eV": 74, "Å²": 13.8}, "BEB_rate_coefficient_for_Maxwellian_electrons_m³_per_s": {"kT = 2 eV": {"value": 1.2e-15, "with_the_methods'_highest_and_lowest_ionisation_energies": [1.2e-15, 1.4e-15]}, "kT = 3 eV": {"value": 6.1e-15, "with_the_methods'_highest_and_lowest_ionisation_energies": [6.1e-15, 6.7e-15]}, "kT = 5 eV": {"value": 2.7e-14, "with_the_methods'_highest_and_lowest_ionisation_energies": [2.7e-14, 2.9e-14]}, "kT = 10 eV": {"value": 1.1e-13, "with_the_methods'_highest_and_lowest_ionisation_energies": [1.1e-13, 1.1e-13]}}, "on_G₀W₀'s_levels": {"G₀W₀_levels_[binding_eV,kinetic_eV,electrons,make-up]": [[6.5, 18.3, 1, "68% Ta 6s, 31% Ta 5d"], [7.1, 39.7, 1, "98% Ta 5d"], [7.3, 19.7, 1, "66% Ta 6s, 33% Ta 5d"], [10.9, 54.8, 4, "73% O 2p"], [11.7, 48.3, 4, "52% O 2p"], [14.9, 61.0, 2, "61% O 2p"], [15.8, 33.9, 8, "46% C 2p, 26% O 2p"], [16.8, 49.9, 2, "47% O 2p, 25% C 2p"], [22.1, 47.2, 2, "35% C 2s, 32% H 1s"], [22.7, 45.8, 2, "36% C 2s, 28% H 1s"], [30.2, 72.5, 2, "65% O 2s"], [30.9, 71.6, 2, "63% O 2s"], [44.2, 47.2, 2, "100% Ta 5p", "DFT's"], [45.3, 46.3, 4, "97% Ta 5p", "DFT's"], [79.4, 36.5, 2, "98% Ta 5s", "DFT's"], [280.9, 435.6, 4, "99% C 1s", "DFT's"], [523.2, 793.8, 4, "100% O 1s", "DFT's"]], "BEB_cross_section_Å²": {"8 eV": 0.639, "10 eV": 1.76, "12 eV": 2.87, "15 eV": 4.77, "20 eV": 8.01, "30 eV": 12.3, "50 eV": 15.6, "70 eV": 16.2, "100 eV": 15.6, "200 eV": 12.4, "500 eV": 7.32, "1000 eV": 4.45}, "its_peak": {"eV": 70, "Å²": 16.2}, "BEB_rate_coefficient_for_Maxwellian_electrons_m³_per_s": {"kT = 2 eV": 1.9e-15, "kT = 3 eV": 8.7e-15, "kT = 5 eV": 3.6e-14, "kT = 10 eV": 1.4e-13}, "agreement": "Its first level, at 6.54 eV, is 5% below ωB97M-V's vertical ionisation energy without its spin–orbit shift. Its peak is 17% above that on Hartree–Fock's levels, and its rate at kT = 3 eV is 44% above theirs."}, "in_ωB97M-V": {"dipole_moment_D": 0.04, "mean_polarisability_Å³": 14.9}, "atoms_in_ωB97X-D3(BJ)_Å": "Ta 0.000 0.000 0.000; C 1.212 0.105 3.031; O 0.698 0.057 1.730; H 0.429 0.413 3.730; H 2.036 0.822 3.080; H 1.581 -0.883 3.321; C -1.253 -0.072 -3.015; O -0.712 -0.047 -1.725; H -1.794 0.858 -3.211; H -1.944 -0.914 -3.112; H -0.452 -0.181 -3.752", "notes_on_the_results": {"doubts": ["The methods disagree on the spin of Ta(OMe)2: the quartet is lower in PBE0-D3(BJ), by up to 0.07 eV. The relaxed Ta(OMe)2 is taken as the doublet in every method."]}, "run_times": ["ωB97X-D3(BJ) relaxations of a neutral species, with its vibrations, and its single points in four functionals and with spin–orbit coupling, and its ions at that structure, its Hartree–Fock orbitals and its dipole in small fields, in PySCF (11 atoms): 1,211 s on 8 vCPUs (AMD EPYC).", "ωB97X-D3(BJ) single points of a neutral and its cation, with the neutral's Hartree–Fock orbitals and G0W0 levels, in PySCF (11 atoms): 71 s on 4 vCPUs (Intel Xeon)."]}